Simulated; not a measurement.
{"formula": "SrPu2H8", "space_group": "C2/m", "property": "Bader charges", "method": {"name": "r²SCAN, with Bader's analysis of the density", "program": "our DFT code", "known_error": "In our tests on over 100 crystals, our DFT code's and VASP's mean charges of an element differed by 0.01 e in the median, and by about 0.3 e at most, in perchlorates, where our DFT code's match a calculation with all the electrons."}, "notes": ["Sites are numbered by element in the order of the structure's list, and are given only where an element's atoms differ by 0.05 e or more.", "A Bader charge is not an oxidation state: in a salt it's usually smaller, and in an alloy it also counts how the atoms share the space.", "Our own script averages the atoms' charges, and gives any maximum of the density on a bond between two like atoms of a non-metal or metalloid to those atoms.", "The values leave out spin–orbit coupling.", "The remaining notes are on the crystal's structure and ground state.", "A partly filled 5f shell has several states in r²SCAN, and a calculation can end in one that is up to 0.1 eV per atom above the lowest, with another gap and another ranking of the magnetic orders. An order of the 5f electrons can distort a crystal far more here than it really does: in our tests it strained a cubic one by 3.5%.", "r²SCAN puts the filled 5f levels of plutonium too high and the empty ones too low, so the real gap may be much wider than r²SCAN's.", "With spin–orbit coupling a gap in r²SCAN is usually too narrow, so it needn't be nearer the real one than the gap without.", "r²SCAN can choose the wrong magnetic order, or give one to a crystal that really has none."], "caution": "The crystal's structure or ground state is in some doubt; see the notes after the results.", "structure": {"cell": {"a": 12.599, "b": 3.784, "c": 5.584, "beta": 115.35}, "sites": [["Sr", "2a", 0, 0, 0], ["Pu", "4i", 0.3199, 0, 0.3374], ["H", "4i", 0.1566, 0, 0.4331], ["H", "4i", 0.1704, 0, 0.8993], ["H", "4i", 0.3215, 0, 0.7691], ["H", "4i", 0.4958, 0, 0.2957]], "relaxed_in": "r²SCAN", "starting_structure": "a guess, made by putting other elements into a known structure and scaling its cell"}, "values": {"mean_charges_e": {"Sr": 1.48, "Pu": 1.72, "H": -0.61}, "charges_of_unlike_sites_e": {"H1": -0.6, "H2": -0.64, "H3": -0.57, "H4": -0.65}, "mean_basin_volumes_Å3": {"Sr": 17.3, "Pu": 19.5, "H": 8.0}}, "ground_state": {"method": "r²SCAN", "program": "our DFT code", "energy_above_hull_meV_per_atom": 8, "magnetic_order": "antiferromagnetic"}, "notes_on_the_results": {"notes": ["The remaining notes are on the crystal's structure and ground state.", "The crystal's relaxation began in space group Immm with 11 atoms in the primitive cell, and didn't keep that symmetry.", "The ground state's moments on plutonium are the spins alone, without the orbital moments that spin–orbit coupling brings. The real moments on plutonium, and their order, may be quite different, or they may vanish.", "Against the structure on which the magnetic orders were first compared, the lowest one's relaxation strains the crystal by up to 4.5% and shifts atoms by up to 0.28 Å."]}, "run_times": {"this_property": ["Our DFT code, r²SCAN single point with Bader charges (44 atoms, 256 k-points, spin-polarised): 12 min on 16 vCPUs (Intel Xeon)."]}}